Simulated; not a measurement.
{"formula": "Dy2Tc2O7", "space_group": "Fd-3m", "property": "relaxed structure and formation energy", "method": {"name": "r²SCAN", "program": "our DFT code", "known_error": "On compounds of trivalent lanthanides with 4f in the core in our tests, it missed measured volumes by 1.5% and five formation enthalpies by 0.1 eV per atom on average. Its competing phases and elements may have used any of our builds. Put on one zero, their energies agreed within 0.13 meV per atom in nine of ten, but about one magnetic run in fifty ended in another state."}, "notes": ["A learned potential took the relaxation's first steps, and DFT finished it. No distortion of lower symmetry was looked for, except any that an order of spins or orbitals brings, so the crystal may be unstable against one.", "The hull is built from a list of measured and predicted phases of these elements, in the same method. Most of those were relaxed by a learned potential and then loosely by DFT, which in a few left the potential's cell as it was.", "The density takes Tc's mass number as 98.", "A label such as O1 counts that element's sites, in the structure's order.", "The formation energy is relative to hcp Dy (taken without spin, though weak 5d moments would lower that metal by about 20 meV per atom in r²SCAN with 4f frozen), hcp Tc and O₂ molecules.", "Our list of phases has no other structure of this formula, so none was compared.", "Dy is calculated as trivalent, with its 4f electrons held in the core, so their moment and levels are left out. Its PAW file is pslibrary's, regenerated with an added f projector that was set by agreement with VASP.", "Holding 4f in the core leaves false steps in formation energy from one lanthanide to the next. In our tests against measurement, and relative to La₂O₃, the sesquioxides in plain r²SCAN are bound too weakly by 0.4 eV for each Pr, 0.25 for Nd and 0.1 for Sm, and too strongly by up to 0.1 for Tb to Er and 0.2 for Tm. Gd's and Lu's, with 4f in the valence, are 0.15 and 0.2 too weak on that scale. The steps are smaller in alloys. The energy above the hull mostly cancels these steps. A frozen 4f shell overstates the lanthanides' contraction. In our r²SCAN tests against measured cells, insulators' volumes were typically 2% too large with Pr or Nd and 1 to 2% too small with Dy to Tm, against 0.5% too large with Y, La or Lu.", "Technetium has no stable isotope, so this crystal is radioactive.", "Its gap is called direct or indirect in the zone of the magnetic cell, which is twice as large as the crystal's primitive cell and folds its bands.", "r²SCAN can choose the wrong magnetic order, or give one to a crystal that really has none."], "caution": "Some of these results are doubtful; see the notes after them.", "values": {"formation_energy_eV_per_atom": -2.768, "energy_above_hull_meV_per_atom": 0, "band_gap_eV": 1.5, "gap_is_direct": false, "least_direct_gap_eV": 1.52, "density_g_per_cm3": 7.9, "volume_Å3_per_atom": 12.1, "magnetic_order_without_4f_moments": "antiferromagnetic", "kind_of_order_is_decided_in_this_method": true, "net_moment_without_4f_moments_μB_per_formula_unit": 0.0, "dimensions_of_bonding": 3, "is_polar": false, "nearest_neighbours_Å": {"Tc–O": 2.01, "Dy–O": 2.21}, "neighbours": {"Dy": "8 O (2 at 2.21 and 6 at 2.46 Å) [distorted DyO₈ cube]", "Tc": "6 O at 2.01 Å [TcO₆ octahedron, angles 81 to 99°]", "O1": "4 Dy at 2.21 Å", "O2": "2 Tc at 2.01 Å (128° apart) and 2 Dy at 2.46 Å"}, "shortest_distances_of_other_pairs_Å": {"Dy–Dy": 3.61, "Dy–Tc": 3.61, "Tc–Tc": 3.61}, "lowest_mixture_of_other_formulas": [{"formula": "Dy5Tc2O12", "space_group": "C2/m", "share_of_atoms": 0.691, "formation_energy_eV_per_atom": -3.209, "structure_is_from": "OQMD"}, {"formula": "TcO2", "space_group": "P2_1/c", "share_of_atoms": 0.3, "formation_energy_eV_per_atom": -1.667, "structure_is_from": "the Materials Project"}, {"formula": "Tc", "share_of_atoms": 0.009}], "energy_above_that_mixture_meV_per_atom": -50}, "structure": {"origin_choice": 2, "cell": {"a": 10.21}, "sites": [["Dy", "16c", 0, 0, 0], ["Tc", "16d", 0.5, 0.5, 0.5], ["O", "8a", 0.125, 0.125, 0.125], ["O", "48f", 0.4132, 0.125, 0.125]], "relaxed_in": "r²SCAN", "before_relaxation": {"source": "a calculated one from the Materials Project", "space_group": "Fd-3m", "origin_choice": 2, "cell": {"a": 10.317}, "sites": [["Dy", "16c", 0, 0, 0], ["Tc", "16d", 0.5, 0.5, 0.5], ["O", "8a", 0.125, 0.125, 0.125], ["O", "48f", 0.4117, 0.125, 0.125]]}}, "notes_on_the_results": {"notes": ["Through its 8 O, Dy shares edges with 6 Dy and 6 Tc. Through its 6 O, Tc shares edges with 6 Dy, and corners with 6 Tc (Tc–O–Tc 128°).", "The relaxed crystal is itself among the listed phases, one from the Materials Project, and the Materials Project or the COD lists a sample in its space group.", "In its magnetic order, a distortion shifts atoms by up to 0.01 Å, which is averaged out in the structure that is given.", "Without a U, the gap in r²SCAN of a compound with moments on an open d shell can be several times too narrow."]}, "run_times": {"relaxation_and_ground_state": ["The learned potential PET-OMat, first guess at the structure, which DFT may not use (22 atoms): 9 s on 4 vCPUs (AMD EPYC).", "Our DFT code, r²SCAN single point, 6 runs (22 atoms): from 10 s (4×4×4 k-mesh, light settings) to 22 s (4×4×4 k-mesh, spin-polarised, light settings) on 4 vCPUs (AMD EPYC), summing to 95 s.", "Our DFT code, r²SCAN single point, 5 runs (spin-polarised): from 9 s (22 atoms, 6×6×6 k-mesh) to 29 s (44 atoms, 72 k-points) on 16 vCPUs (AMD EPYC), summing to 1.7 min.", "Our DFT code, r²SCAN relaxation, 2 runs (spin-polarised): 11 s (22 atoms, 4×4×4 k-mesh, 5 steps) and 29 s (44 atoms, 36 k-points, 6 steps) on 16 vCPUs (AMD EPYC).", "Our DFT code, r²SCAN single point with band energies, 2 runs (44 atoms, 72 k-points, spin-polarised): 29 s (bands at 6 k-points) and 49 s (bands at 29 k-points) on 16 vCPUs (AMD EPYC).", "Together these used 65 vCPU-minutes."]}}